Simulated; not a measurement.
{"formula": "La2MgNi4As3", "space_group": "P-4m2", "property": "relaxed structure and formation energy", "method": {"name": "r²SCAN", "program": "dft", "known_error": "On compounds other than oxides and halides in our tests, it missed measured formation enthalpies by 0.06 eV per atom and volumes by 1.6% on average. Its competing phases and elements may have used any of our builds. Put on one zero, their energies agreed within 0.13 meV per atom in nine of ten, but about one magnetic run in fifty ended in another state."}, "notes": ["A learned potential took the relaxation's first steps, and DFT finished it. No distortion of lower symmetry was looked for, except any that an order of spins or orbitals brings, so the crystal may be unstable against one.", "The hull is built from a list of measured and predicted phases of these elements, in the same method. Most of those were relaxed by a learned potential and then loosely by DFT, which in a few left the potential's cell as it was.", "In our tests the cohesive energies of 22 transition metals missed by 0.4 eV per atom on average, and a compound carries its elements' errors in proportion.", "The states at the Fermi level are averaged over about 0.1 eV.", "A label such as Ni1 counts that element's sites, in the structure's order.", "Our list of phases has no other structure of this formula, so none was compared."], "values": {"formation_energy_eV_per_atom": -0.81, "energy_above_hull_meV_per_atom": 91, "cohesive_energy_eV_per_atom": 4.49, "band_gap_eV": 0.0, "states_at_fermi_level_per_eV_per_atom": 0.61, "unenhanced_sommerfeld_coefficient_mJ_per_K2_per_mol_of_atoms": 1.43, "density_g_per_cm3": 7.35, "volume_Å3_per_atom": 17.21, "magnetic_order": "none", "dimensions_of_bonding": 3, "is_polar": false, "nearest_neighbours_Å": {"Ni–As": 2.37, "Mg–Ni": 2.49, "La–As": 3.14}, "neighbours": {"La": "6 As (4 at 3.14 and 2 at 3.36 Å), 8 Ni (4 at 3.14 and 4 at 3.19 Å) and 2 Mg at 3.36 Å [1 more As at 3.62 Å]", "Mg": "4 Ni at 2.49 Å, 4 As at 2.93 Å and 4 La at 3.36 Å", "Ni1 and Ni2": "4 As at 2.42 Å, 4 Ni at 2.93 Å and 4 La at 3.14 Å [NiAs₄ tetrahedron, angles 106 to 118°]", "Ni3": "3 As (1 at 2.37 and 2 at 2.49 Å), 2 Mg at 2.49 Å and 4 La at 3.19 Å", "As1": "4 Ni at 2.49 Å, 4 Mg at 2.93 Å and 4 La at 3.36 Å [distorted AsNi₄Mg₄La₄ cuboctahedron]", "As2": "5 Ni (1 at 2.37 and 4 at 2.42 Å) and 4 La at 3.14 Å"}, "lowest_mixture_of_other_formulas": [{"formula": "LaAs", "space_group": "Fm-3m", "share_of_atoms": 0.35, "formation_energy_eV_per_atom": -1.838, "structure_is_from": "the Materials Project"}, {"formula": "Mg2Ni3As", "space_group": "P6_3/mmc", "share_of_atoms": 0.3, "formation_energy_eV_per_atom": -0.386, "structure_is_by_analogy": true}, {"formula": "LaNi5As3", "space_group": "Cmcm", "share_of_atoms": 0.225, "formation_energy_eV_per_atom": -0.63, "structure_is_by_analogy": true}, {"formula": "Ni", "share_of_atoms": 0.125}], "energy_above_that_mixture_meV_per_atom": 91}, "structure": {"cell": {"a": 4.149, "c": 9.993}, "sites": [["La", "2g", 0, 0.5, 0.2638], ["Mg", "1a", 0, 0, 0], ["Ni", "1c", 0.5, 0.5, 0.5], ["Ni", "1d", 0, 0, 0.5], ["Ni", "2g", 0, 0.5, 0.8623], ["As", "1b", 0.5, 0.5, 0], ["As", "2g", 0, 0.5, 0.6256]], "relaxed_in": "r²SCAN", "before_relaxation": {"source": "a calculated one from the Alexandria database", "space_group": "P-4m2", "cell": {"a": 4.161, "c": 10.108}, "sites": [["La", "2g", 0, 0.5, 0.2644], ["Mg", "1a", 0, 0, 0], ["Ni", "1c", 0.5, 0.5, 0.5], ["Ni", "1d", 0, 0, 0.5], ["Ni", "2g", 0, 0.5, 0.8613], ["As", "1b", 0.5, 0.5, 0], ["As", "2g", 0, 0.5, 0.6264]]}}, "notes_on_the_results": {"notes": ["Through its 6 As, La shares faces with 2 La, edges with 2 La, 2 Mg and 9 Ni, and corners with 8 La (La–As–La 128 to 139°), 4 Mg and 10 Ni. Through its 4 As, Mg shares edges with 4 La, 4 Mg and 4 Ni, and corners with 8 La, 4 Mg (Mg–As–Mg 180°) and 8 Ni. Through their 4 As, Ni1 and Ni2 each share edges with 4 La and 4 Ni, and corners with 8 La and 8 Ni (Ni–As–Ni 118 to 121°). Through its 3 As, Ni3 shares edges with 5 La and 2 Mg, and corners with 2 La, 4 Mg and 10 Ni (Ni–As–Ni 108 to 121°).", "The formation energy is relative to double hcp La, hcp Mg, ferromagnetic fcc Ni and black As (not its usual form).", "The LaNi₅As₃ in the mixture lies 20 meV per atom below a measured form, which is in space group Pnma (COD 7222508).", "No lower state came from starting with parallel or opposed spins."]}, "run_times": {"relaxation_and_ground_state": ["The learned potential PET-OMat, first guess at the structure, which DFT may not use (10 atoms): 15 s on 4 vCPUs (AMD EPYC).", "r²SCAN single point, 10 runs: from 13 s (10 atoms, 196 k-points, light settings) to 64 s (20 atoms, 98 k-points, spin-polarised, light settings) on 4 vCPUs (AMD EPYC), summing to 5.4 min.", "r²SCAN single point, 2 runs (20 atoms, spin-polarised, light settings): 29 s (108 k-points) and 1.7 min (128 k-points) on 16 vCPUs (AMD EPYC).", "r²SCAN relaxation (10 atoms, 256 k-points, 5 steps): 13 s on 16 vCPUs (AMD EPYC).", "r²SCAN single point with band energies (10 atoms, 256 k-points, bands at 144 k-points): 13 s on 16 vCPUs (AMD EPYC).", "Together these used 64 vCPU-minutes."]}}